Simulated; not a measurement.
{"formula": "Sr6Ta2O11", "space_group": "P1", "property": "Pockels effect", "method": {"name": "r²SCAN perturbation theory for χ⁽²⁾, the Raman tensors, the Born charges and the vibrations at Γ, in a clamped cell at 0 K and at low optical frequency", "program": "The DFT code, with our own scripts for combining those by Veithen, Gonze and Ghosez's formula", "known_error": "In our tests on ten bulk crystals with gaps over 1.5 eV in r²SCAN, a main entry was typically 16% from the measured one and 0.6 to 1.3 times it, but three or four times off against films of AlN and GaN, and other entries were rougher."}, "notes": ["r is in Voigt's notation, with x along a and y in the plane of a and b. Symmetry gives the entries that aren't listed, and all change sign in the inverted crystal.", "Each largest value is over all polarisations of the light and directions of the field. The field's sense, which isn't given, is the one that makes r positive, and its parts' signs follow that.", "A field E changes the refractive index n by −n³rE/2.", "The electrons' and the ions' parts are given for the six largest entries only.", "The values leave out spin–orbit coupling.", "The remaining notes are on the crystal's structure and ground state.", "In a wide-gap oxide of Ti, V, Nb, Ta, Mo or W, the gap in r²SCAN is typically 0 to 15% below the measured edge of absorption, by our tests."], "values": {"largest_r_pm_per_V": 1.09, "largest_n3r_pm_per_V": 7.54, "largest_n3r_over_the_permittivity_along_the_field_pm_per_V": 0.46, "of_the_largest_r": {"light_polarised": "at θ = 89° from z and φ = −116° from x", "field": "at θ = 83° from z and φ = 57° from x", "electrons_part_pm_per_V": 0.24, "ions_part_pm_per_V": 0.85, "clamped_permittivity_along_the_field": 16.5}, "r_pm_per_V": {"r22": -0.71, "r21": -0.46, "r62": -0.38, "r61": -0.27, "r32": 0.27, "r23": -0.22, "r13": 0.21, "r52": 0.21, "r12": -0.16, "r41": -0.13, "r43": 0.12, "r51": 0.08, "r31": 0.05, "r11": -0.04, "r42": -0.04, "r53": -0.03, "r33": -0.02, "r63": 0.01}, "electrons_parts_pm_per_V": {"r22": -0.18, "r21": -0.07, "r62": -0.07, "r61": -0.06, "r32": 0.16, "r23": 0.04}, "ions_parts_pm_per_V": {"r22": -0.53, "r21": -0.39, "r62": -0.31, "r61": -0.21, "r32": 0.11, "r23": -0.26}, "refractive_indices_for_light_polarised": {"at θ = 85° from z and φ = −38° from x": 1.891, "at θ = 78° from z and φ = 53° from x": 1.908, "at θ = 13° from z and φ = −151° from x": 1.912}}, "structure": {"cell": {"a": 5.954, "b": 5.966, "c": 19.298, "alpha": 81.73, "beta": 82.44, "gamma": 60.07}, "sites": [["Sr", "1a", 0, 0, 0], ["Sr", "1a", 0.0256, 0.0806, 0.8167], ["Sr", "1a", 0.1771, 0.2619, 0.4031], ["Sr", "1a", 0.227, 0.3584, 0.2198], ["Sr", "1a", 0.3083, 0.3153, 0.031], ["Sr", "1a", 0.3883, 0.4431, 0.6894], ["Sr", "1a", 0.4731, 0.588, 0.5004], ["Sr", "1a", 0.5251, 0.634, 0.318], ["Sr", "1a", 0.6629, 0.7177, 0.9021], ["Sr", "1a", 0.6915, 0.7953, 0.7196], ["Sr", "1a", 0.8275, 0.8898, 0.53], ["Sr", "1a", 0.8763, 0.0434, 0.1891], ["Ta", "1a", 0.0281, 0.2448, 0.6099], ["Ta", "1a", 0.3413, 0.3997, 0.8602], ["Ta", "1a", 0.6735, 0.6795, 0.1099], ["Ta", "1a", 0.8482, 0.9567, 0.3596], ["O", "1a", 0.004, 0.6796, 0.1099], ["O", "1a", 0.0535, 0.5185, 0.796], ["O", "1a", 0.0815, 0.0699, 0.2971], ["O", "1a", 0.0965, 0.6712, 0.9241], ["O", "1a", 0.1481, 0.7036, 0.4169], ["O", "1a", 0.1602, 0.061, 0.5296], ["O", "1a", 0.1858, 0.4721, 0.5815], ["O", "1a", 0.2167, 0.1076, 0.6906], ["O", "1a", 0.2324, 0.1551, 0.9129], ["O", "1a", 0.4445, 0.6447, 0.8031], ["O", "1a", 0.4839, 0.8052, 0.0295], ["O", "1a", 0.5164, 0.0378, 0.1381], ["O", "1a", 0.5402, 0.5542, 0.1903], ["O", "1a", 0.5434, 0.2004, 0.3057], ["O", "1a", 0.5893, 0.1205, 0.7991], ["O", "1a", 0.6265, 0.2902, 0.925], ["O", "1a", 0.6256, 0.8415, 0.4226], ["O", "1a", 0.6985, 0.5753, 0.6103], ["O", "1a", 0.7523, 0.239, 0.4221], ["O", "1a", 0.8009, 0.0872, 0.6374], ["O", "1a", 0.8986, 0.3212, 0.0817], ["O", "1a", 0.9287, 0.6892, 0.2947]], "relaxed_in": "r²SCAN", "starting_structure": "a guess, made by putting other elements into another crystal's structure, and relaxing or resizing it with learned potentials"}, "ground_state": {"method": "r²SCAN", "program": "dft", "energy_above_hull_meV_per_atom": 0, "magnetic_order": "none"}, "notes_on_the_results": {"notes": ["The electrons' response keeps r²SCAN's own gap, which is about 4.3 eV on its k-mesh, though a mesh can miss the band edges. The cell is clamped, as above its acoustic resonances, so the part that a piezoelectric strain adds is left out.", "The product n³r is largest for about the same light and field as r.", "The ratio of n³r to the clamped permittivity along the field is largest for about the same light and field as r."]}, "run_times": {"this_property": ["r²SCAN DFPT Raman tensors and χ⁽²⁾ with their ground state (38 atoms, 9 k-points, 32-point k-mesh for the density and further k-points of its own for the field's response): 25 min on 16 vCPUs (Intel Xeon).", "r²SCAN DFPT Γ-point phonons, permittivity and Born charges with their ground state (38 atoms, 16 k-points, further k-points of its own for the field's response): 9.2 min on 16 vCPUs (Intel Xeon).", "Together these used 9.0 vCPU-hours."]}}